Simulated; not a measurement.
{"formula": "Sr4AuBi2", "space_group": "R-3m", "property": "Bader charges", "method": {"name": "r²SCAN+rVV10, with Bader's analysis of the density", "program": "our DFT code", "known_error": "In our tests on over 100 crystals, our DFT code's and VASP's mean charges of an element differed by 0.01 e in the median, and by about 0.3 e at most, in perchlorates, where our DFT code's match a calculation with all the electrons."}, "notes": ["A Bader charge is not an oxidation state: in a salt it's usually smaller, and in an alloy it also counts how the atoms share the space.", "Our own script averages the atoms' charges, and gives any maximum of the density on a bond between two like atoms of a non-metal or metalloid to those atoms.", "Electrons between the atoms, as in an electride, count as an atom's unless the density has a maximum there.", "The values leave out spin–orbit coupling."], "values": {"mean_charges_e": {"Sr": 1.33, "Au": -1.32, "Bi": -2.0}, "mean_basin_volumes_Å3": {"Sr": 22.7, "Au": 37.8, "Bi": 60.4}}, "structure": {"cell": {"a": 5.598, "c": 27.554}, "sites": [["Sr", "6c", 0, 0, 0.1213], ["Sr", "6c", 0, 0, 0.3708], ["Au", "3a", 0, 0, 0], ["Bi", "6c", 0, 0, 0.2458]], "relaxed_in": "r²SCAN+rVV10", "starting_structure": "a calculated one from the Alexandria database"}, "ground_state": {"method": "r²SCAN+rVV10", "program": "our DFT code", "energy_above_hull_meV_per_atom": 96, "magnetic_order": "none"}, "run_times": {"this_property": ["Our DFT code, r²SCAN+rVV10 single point with Bader charges (7 atoms, 392 k-points): 50 s on 4 vCPUs (Intel Xeon)."]}}